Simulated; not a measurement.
{"subject": "Segregation of Cu to the coincidence interface of Ir(111) with Al-terminated α-Al2O3(0001)", "series": ["Guests at the coincidence interface of Ir(111) with Al-terminated α-Al2O3(0001), in which the guest changes", "Cu at the interfaces of Ir (fcc), in which the other material or the faces that meet changes"], "method": "Plane-wave PAW r²SCAN, at a cutoff of 570 eV, with no spin–orbit coupling, zero-point energy or entropy. The periodic cell has 152 sites and one guest for every 0.77 nm² of the interface, 9.4 Å from its images. Its size is fixed, and its second interface, whose atoms are held, is 13.1 Å away across the Ir. The learned potential PET-MAD proposed forms at the interface from 19 starts. r²SCAN relaxed 5 of those forms, mostly the likeliest to be lowest. The perfect crystal, in a cell of 108 sites, was searched likewise. The starts had the guest both on sites and in holes, and an atom that it replaces goes to the perfect crystal. A guest beside a vacancy wasn't tried, and a large one may lie lower there. Nor was it tried on the sites of the Al2O3 or inside that, where it may lie lower. Relaxations ran to 0.015 eV/Å, looser than the program's default, on 6 k-points with a Gaussian smearing of 0.25 eV. Each energy is a single point on 36 k-points, at a smearing of 0.15 eV, with a search for lower electronic states, extrapolated to no smearing. In those the program solves a few k-points and interpolates to the rest, which isn't its default, and the search's trials take a coarser mesh. The other cells' meshes are about as dense. The other methods are such single points on r²SCAN's lowest structures, scaled to their own volume of Ir: PBEsol (510 eV, lengths × 0.9959) and RPBE (510 eV, lengths × 1.011). Neighbours are an element's atoms up to 1.25 times as far as its nearest. A segregation energy is a form's energy less that of the guest's lowest form in the perfect crystal, so a negative one means that the interface binds it. Whether the guest would dissolve or precipitate isn't tested.", "known_errors": "In our tests on 6 cases at interfaces, twice the area moved the lowest segregation energy by 0.04 eV on average (8% of the mean size, and at most 0.11 eV), and the change in the work of separation by 0.07 eV on average (8% of the mean size, and at most 0.18 eV). Harder searches on other potentials found a form over 0.05 eV lower, in the bulk or at the interface, in none of 20 random cases, and on the faces in 4 of 20. None of those tests had a compound wire or SiO2. ", "lab_check": "Too few measurements could be compared to pass or fail our segregation energies at interfaces. Against the only one, a loosely measured enthalpy at Al's interface with Al₂O₃, r²SCAN bound the guest too weakly, by 57% of the measured size.", "clean_interface": {"method": "r²SCAN", "surface_cells_of_wire_and_partner": [3, 1], "angle_between_their_shortest_lattice_vectors_deg": 30.0, "wire_strain_percent": 0, "partner_principal_strains_percent": [-1.1, -1.1], "wire_thickness_A": 13.1, "partner_thickness_A": 9.6, "wire_atoms_in_a_full_layer": 12, "wire_atoms_added_at_the_interface": 0, "wires_outer_layers": [{"atoms": 12, "spacing_from_the_partners_first_layer_A": 2.04}], "pairs_across_the_interface": {"Ir-Al": {"shortest_A": 2.61, "within_3.14_A": {"pairs_per_nm2": 15.6, "mean_A": 2.61}}, "Ir-O": {"shortest_A": 2.55}}, "work_of_separation_J_m2": 1.23, "work_of_parting_one_layer_within_the_wire_J_m2": 4.98, "found_by": "learned potentials' searches over translations and the number of the wire's atoms, with the lowest forms relaxed in r²SCAN. The orientation and termination were chosen, and the interface was kept sharp.", "works_between_the_materials": "They're of this form in a slab with the oxide's far face bare, since a second interface raises them."}, "in_the_perfect_crystal": [{"form": "in place of Ir", "r²SCAN": {"site_without_the_guest": {"neighbours": "12 Ir at a mean 2.72 Å", "Voronoi_volume_A3": 14.2}, "guest_to_neighbours_A": {"Ir": [2.71, 2.71, 2.71, 2.71, 2.71, 2.72, 2.72, 2.72, 2.72, 2.72, 2.72, 2.72]}, "guest_Voronoi_volume_A3": 14.2, "largest_move_of_the_host_A": 0.02, "guest_Bader_charge_e": 0.39}}], "at_the_interface": [{"form": "in place of Ir, 3.2 Å from the plane (the tightest site)", "such_places_per_nm2": 5.21, "r²SCAN": {"site_without_the_guest": {"neighbours": "12 Ir at a mean 2.71 Å", "Voronoi_volume_A3": 14.0}, "guest_to_neighbours_A": {"Ir": [2.65, 2.65, 2.65, 2.7, 2.7, 2.7, 2.7, 2.71, 2.71, 2.71, 2.71, 2.71]}, "guest_Voronoi_volume_A3": 13.8, "largest_move_of_the_host_A": 0.06, "guest_Bader_charge_e": 0.43, "segregation_energy_eV": -0.42}}, {"form": "in place of Ir, 1.0 Å from the plane (the roomiest site)", "such_places_per_nm2": 15.62, "r²SCAN": {"site_without_the_guest": {"neighbours": "1 O at a mean 2.55 Å, 1 Al at a mean 2.61 Å and 9 Ir at a mean 2.72 Å", "Voronoi_volume_A3": 14.5}, "guest_to_neighbours_A": {"Al": [2.58], "O": [2.62], "Ir": [2.66, 2.66, 2.68, 2.68, 2.68, 2.69, 2.7, 2.79, 2.79]}, "guest_Voronoi_volume_A3": 14.5, "largest_move_of_the_host_A": 0.05, "guest_Bader_charge_e": 0.3, "segregation_energy_eV": -0.42}}, {"form": "in place of Ir, 3.2 Å from the plane", "such_places_per_nm2": 5.21, "r²SCAN": {"site_without_the_guest": {"neighbours": "12 Ir at a mean 2.71 Å", "Voronoi_volume_A3": 14.0}, "guest_to_neighbours_A": {"Ir": [2.65, 2.65, 2.65, 2.69, 2.7, 2.7, 2.7, 2.7, 2.71, 2.71, 2.71, 2.71]}, "guest_Voronoi_volume_A3": 13.8, "largest_move_of_the_host_A": 0.07, "guest_Bader_charge_e": 0.43, "segregation_energy_eV": -0.34}}, {"form": "in place of Ir, 3.2 Å from the plane", "such_places_per_nm2": 5.21, "r²SCAN": {"site_without_the_guest": {"neighbours": "12 Ir at a mean 2.72 Å", "Voronoi_volume_A3": 14.2}, "guest_to_neighbours_A": {"Ir": [2.7, 2.7, 2.7, 2.7, 2.7, 2.71, 2.73, 2.73, 2.73, 2.73, 2.73, 2.73]}, "guest_Voronoi_volume_A3": 14.2, "largest_move_of_the_host_A": 0.03, "guest_Bader_charge_e": 0.43, "segregation_energy_eV": -0.25}}, {"form": "interstitial, 0.6 Å from the plane, towards the Al2O3", "such_places_per_nm2": 5.21, "r²SCAN": {"nearest_site_of_the_clean_cell_A": 1.79, "guest_to_neighbours_A": {"O": [1.95, 1.95, 1.95], "Ir": [2.4, 2.4, 2.4], "Al": [2.51, 2.75, 2.75, 2.75]}, "guest_Voronoi_volume_A3": 10.5, "largest_move_of_the_host_A": 0.36, "guest_Bader_charge_e": 0.63, "segregation_energy_eV": 0.8}}], "lowest_form": {"segregation_energy_eV": {"r²SCAN": -0.42, "PBEsol": -0.37, "RPBE": -0.37}, "agreement": "The methods agree on the sign. In r²SCAN, PBEsol and RPBE the interface binds the guest. They span 0.05 eV, or 12% of the largest."}, "cohesion": {"method": "The cell is parted between its two materials by 13 Å of vacuum, with a dipole correction, and relaxed. The change in the work of separation is the guest's energy on the faces less that in its lowest form at the interface (Rice and Wang's measure), so a positive one strengthens it and a negative one embrittles it. This is ideal brittle parting, with no plasticity, and it matters only as far as the guest gathers there. r²SCAN relaxed 3 of the potential's forms on the faces. The two materials stay joined at the cell's second interface.", "lab_check": "This sort missed its lab check, of the sign of a guest's effect on adhesion. With the guest in the lowest form that counted on either face, r²SCAN (in some cases r²SCAN+rVV10) had the right sign in 12 of 13 cases where it lowers a measured adhesion, and in 6 of 11 where it raises one (3 of 11 before we found values on oxides' faces unsound, and stopped counting them). With the guest kept on the wire's face those were 9 of 13 and 9 of 11. Most of the measurements are loose, and a bare face can be far more reactive than a real one.", "with_the_guest_on_the_face_of_the_wire": {"form": "in place of Ir, in the outermost plane of the face of Ir", "r²SCAN": {"site_without_the_guest": {"neighbours": "9 Ir at a mean 2.71 Å"}, "guest_to_neighbours_A": {"Ir": [2.72, 2.73, 2.73, 2.73, 2.73, 2.73, 2.74, 2.75, 2.75]}, "largest_move_of_the_host_A": 0.02, "guest_Bader_charge_e": 0.33, "change_in_work_function_eV": -0.04, "segregation_energy_eV": -0.36}, "change_in_work_of_separation_eV_per_guest": {"r²SCAN": 0.06, "PBEsol": -0.03, "RPBE": -0.01}, "at_this_coverage": {"r²SCAN": {"J_m2": 0.01, "percent_of_the_clean_work": 1.0}}, "agreement": "In r²SCAN it raises the work of this parting, which may not be the easiest. In PBEsol and RPBE the value is within 0.05 eV of zero. They span 0.09 eV, or 150% of the largest."}, "with_the_guest_on_the_face_of_the_other_material": "No value is given. In this cell a guest there can trade electrons with the wire, through the second interface, which it couldn't once they were parted. "}, "structure": {"about": "The lowest form at the interface, relaxed in r²SCAN, in Å, from the guest outwards. The interface is normal to z.", "cell": [[8.156, 4.709, 0.0], [-8.156, 4.709, 0.0], [0.0, 0.0, 22.631]], "atoms": "Cu 0.00 0.00 0.00; Ir 1.37 0.79 -2.13; Ir 0.00 -1.58 -2.13; Ir -1.37 0.79 -2.13; Ir 1.31 -0.79 2.22; Ir 0.02 1.53 2.22; Ir -1.34 -0.75 2.22; Ir -1.35 2.34 0.09; Ir -1.35 -2.34 0.09; Ir 2.71 0.00 0.09; Ir 1.36 2.35 0.06; Ir -2.71 0.00 0.06; Ir 1.35 -2.35 0.06; Ir 0.00 3.13 -2.12; Ir 2.71 -1.56 -2.12; Ir -2.71 -1.57 -2.12; Ir -2.75 1.53 2.26; Ir 0.05 -3.15 2.26; Ir 2.70 1.62 2.26; Ir 0.00 1.57 -4.36; Ir -1.36 -0.78 -4.36; Ir 1.36 -0.79 -4.36; Ir 4.08 0.79 -2.12; Ir -4.08 0.79 -2.12; Ir 1.30 3.89 2.27; Ir -4.02 -0.82 2.27; Ir 2.72 -3.07 2.27; Ir 0.00 4.71 0.06; Ir -4.08 -2.35 0.06; Ir 4.08 -2.35 0.06; Ir 4.14 -0.83 2.28; Al 2.68 -0.01 4.30; Al -1.33 2.33 4.30; Al -1.35 -2.32 4.30; O 0.05 1.48 4.86; O -1.31 -0.70 4.86; O 1.26 -0.79 4.86; Ir 2.71 1.57 -4.36; Ir -2.72 1.57 -4.36; Ir 0.00 -3.14 -4.36; Ir -5.44 0.00 0.10; Ir 5.44 0.00 0.07; O 2.75 1.65 4.81; O 0.05 -3.21 4.81; O -2.81 1.56 4.81; Al 0.00 0.00 6.01; Ir 1.36 3.92 -4.37; Ir 2.71 -3.14 -4.37; Ir -1.36 3.92 -4.37; Ir 4.07 -0.78 -4.37; Ir -4.08 -0.78 -4.37; Ir -2.71 -3.14 -4.37; Ir 5.37 1.54 2.27; Ir -5.43 -1.57 -2.12; Ir 5.43 -1.57 -2.12; O 2.75 -3.05 4.80; O 1.27 3.91 4.81; O -4.02 -0.86 4.80; Al 1.36 2.35 5.73; Al 1.35 -2.36 5.73; Al -2.72 0.00 5.73; O 4.12 -0.86 4.79; Ir 0.00 0.00 -6.54; Al -5.44 0.00 4.30; Ir 2.72 0.00 -6.56; Ir -1.36 2.35 -6.56; Ir -1.36 -2.36 -6.56; Ir 1.36 2.35 -6.59; Ir 1.36 -2.36 -6.59; Ir -2.72 0.00 -6.59; Ir 6.80 0.78 -2.12; Ir -6.80 0.78 -2.12; O 1.36 0.90 6.99; O 0.10 -1.63 6.99; O -1.46 0.73 6.99; Ir 6.80 -0.71 2.28; O 5.35 1.56 4.79; Al 0.00 4.71 5.97; Al 4.08 -2.35 5.97; Al 4.08 2.35 5.97; O 0.10 3.10 6.97; O 2.63 -1.63 6.97; O -2.73 -1.47 6.97; Al 5.44 0.00 5.70; Ir 4.07 2.35 -6.54; O 2.63 3.08 6.96; O 1.35 -3.82 6.96; Ir -4.08 2.35 -6.54; Ir 0.00 -4.71 -6.54; O -3.99 0.74 6.96; O 4.18 0.73 6.95; Al 2.72 0.00 7.82; Al -1.36 2.36 7.82; Al -1.37 -2.36 7.82; O 6.83 -0.71 4.78; Ir -5.44 0.00 -6.55; Ir 5.44 0.00 -6.59; Al 1.36 2.35 8.31; Al 1.36 -2.36 8.31; Al -2.72 0.00 8.31; Ir 1.36 0.72 -8.76; Ir -1.30 0.81 -8.76; Ir -0.06 -1.54 -8.76; O 5.43 -1.46 6.95; O 1.45 -0.73 9.17; O -0.10 1.62 9.17; O -1.36 -0.90 9.17; Ir -0.06 3.17 -8.76; Ir 2.77 -1.54 -8.76; Ir -2.72 -1.64 -8.76; Al -5.44 0.00 7.82; O 2.73 1.46 9.16; O -2.63 1.63 9.16; O -0.10 -3.10 9.16; Ir 4.02 0.82 -8.76; Ir -2.72 3.07 -8.76; Ir -1.30 -3.90 -8.76; O 6.70 0.72 6.95; Ir -4.13 0.82 -8.76; Al 5.44 0.00 8.30; O 3.98 -0.74 9.16; O -1.36 3.82 9.16; O -2.63 -3.08 9.16; O -4.18 -0.74 9.16; Al 0.00 0.00 10.15; Ir -5.38 -1.54 -8.76; O -5.43 1.46 9.16; Al 2.72 0.00 10.41; Al -1.36 2.35 10.41; Al -1.36 -2.36 10.41; Ir -6.80 0.72 -8.76; Al 1.36 2.35 -10.80; Al 1.36 -2.36 -10.80; Al -2.72 0.00 -10.80; Al 0.00 4.71 10.14; Al 4.08 -2.36 10.14; Al 4.08 2.35 10.14; O -6.71 -0.73 9.16; O 1.32 0.70 11.31; O -1.27 0.79 11.31; O -0.05 -1.50 11.31; Al -5.44 0.00 10.41; O -0.05 3.21 11.31; O 2.81 -1.56 11.31; O -2.76 -1.65 11.31; O 4.02 0.86 11.31; O -2.76 3.05 11.31; O -1.27 -3.92 11.31; O -4.13 0.86 11.31; Al 5.44 0.00 -10.80; O -5.35 -1.56 11.31; O -6.83 0.70 11.31"}, "run_times": ["relaxations with the learned potential PET-MAD, which propose the guest's sites, 3 runs (108 to 152 atoms): 158 to 259 s each on 16 vCPUs (AMD EPYC, Intel Xeon).", "r²SCAN relaxation, 10 runs (108 to 153 atoms): 135 to 1,364 s each on 8 vCPUs (AMD EPYC, Intel Xeon).", "r²SCAN single point, with a search for lower electronic states, in the DFT code, 9 runs (108 to 153 atoms): 302 to 1,854 s each on 16 vCPUs (AMD EPYC, Intel Xeon).", "r²SCAN single point, with a search for lower electronic states, in the DFT code, 2 runs (108 to 152 atoms): 42 to 72 s each on one H200.", "PBEsol stresses of the perfect crystal, for its lattice, in the DFT code (1 atoms): 5 s on 16 vCPUs (AMD EPYC).", "PBEsol single point, with a search for lower electronic states, in the DFT code, 5 runs (108 to 152 atoms): 249 to 1,027 s each on 16 vCPUs (AMD EPYC, Intel Xeon).", "PBEsol single point, with a search for lower electronic states, in the DFT code, 2 runs (108 to 152 atoms): 22 to 34 s each on one H200.", "RPBE stresses of the perfect crystal, for its lattice, in the DFT code (1 atoms): 5 s on 16 vCPUs (AMD EPYC).", "RPBE single point, with a search for lower electronic states, in the DFT code, 4 runs (108 to 152 atoms): 221 to 1,638 s each on 16 vCPUs (AMD EPYC, Intel Xeon).", "RPBE single point, with a search for lower electronic states, in the DFT code, 2 runs (108 to 152 atoms): 30 to 38 s each on one H100.", "r²SCAN relaxation, 5 runs (152 to 153 atoms): 342 to 1,036 s each on 16 vCPUs (AMD EPYC, Intel Xeon).", "RPBE single point, with a search for lower electronic states, in the DFT code (152 atoms): 35 s on one H200."]}